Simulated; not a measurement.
{"series": "dissociative adsorption, as the crystal changes (reaction: H₂O(g) → OH* + H*; face: (111)B-2×2; cover of the other sites: none; at two atoms of one trimer (bare As and bare As))", "what_changes": "the crystal", "about": "These values are gathered from the members' own records, and the series may have further members that aren't given here. A pair of members is compared in the methods that have both. The methods disagree on it if two put it in opposite orders, each by more than any stated margin, and it's otherwise too close to tell if one is within that margin. Signs are counted likewise. A percentage is null where the mean size is within the margin. Agreement between methods doesn't show that they're right.", "quantities": [{"quantity": "the barrier from the lowest earlier minimum on the surface to the saddle, in eV", "methods_and_checks": ["Plane-wave PAW DFT on slabs in the DFT code, with no zero-point terms. A learned potential proposed the structures, r²SCAN+rVV10 converged them, and any other method is a single point on those. This sort of step missed our check against measurements. Against 3 measured activation energies of hydrides' and HCl's sticking on Si(001) and Ge(001), with zero-point terms added and the lowest of our mechanisms for each, r²SCAN+rVV10 was off by 0.33 eV on average (98% of their mean size), and too low in each. On the same structures the error was 0.26 eV (77%) in HSE06-D3(BJ), 0.21 eV (62%) in rev-vdW-DF2, 0.19 eV (57%) in RPBE. An apparent activation energy of sticking is only a rough measure of the saddle's energy from the gas. RPBE has no dispersion term, so can put a state that dispersion binds, as it does a large adsorbed molecule, far too high. The methods' agreement is therefore also counted without it."], "members": [{"member": "GaAs", "r²SCAN+rVV10": 1.5, "HSE06-D3(BJ)": 1.56, "rev-vdW-DF2": 1.31, "RPBE": 1.34}, {"member": "InAs", "r²SCAN+rVV10": 1.47, "HSE06-D3(BJ)": 1.53, "rev-vdW-DF2": 1.28, "RPBE": 1.35}], "agreement": {"margin": 0.03, "all methods but RPBE": {"on_each_member's_sign": {"agree": 2, "disagree": 0}, "on_each_pair's_order": {"agree": 0, "disagree": 0, "too_close_to_tell": 1}}, "all methods": {"on_each_member's_sign": {"agree": 2, "disagree": 0}, "on_each_pair's_order": {"agree": 0, "disagree": 0, "too_close_to_tell": 1}}, "HSE06-D3(BJ) against r²SCAN+rVV10": {"on_each_member's_sign": {"agree": 2, "disagree": 0}, "on_each_pair's_order": {"agree": 0, "disagree": 0, "too_close_to_tell": 1}, "mean_difference": 0.06, "mean_absolute_difference_as_percent_of_the_mean_size": 4.0, "mean_absolute_difference_in_changes_between_members_as_percent_of_their_mean_size": 0.0}, "rev-vdW-DF2 against r²SCAN+rVV10": {"on_each_member's_sign": {"agree": 2, "disagree": 0}, "on_each_pair's_order": {"agree": 0, "disagree": 0, "too_close_to_tell": 1}, "mean_difference": -0.19, "mean_absolute_difference_as_percent_of_the_mean_size": 12.8, "mean_absolute_difference_in_changes_between_members_as_percent_of_their_mean_size": 0.0}, "RPBE against r²SCAN+rVV10": {"on_each_member's_sign": {"agree": 2, "disagree": 0}, "on_each_pair's_order": {"agree": 0, "disagree": 0, "too_close_to_tell": 1}, "mean_difference": -0.14, "mean_absolute_difference_as_percent_of_the_mean_size": 9.4, "mean_absolute_difference_in_changes_between_members_as_percent_of_their_mean_size": 133.3}}}, {"quantity": "the largest rise on the whole way from the reactants to the products, any desorption included, in eV", "methods_and_checks": ["Plane-wave PAW DFT on slabs in the DFT code, with no zero-point terms. A learned potential proposed the structures, r²SCAN+rVV10 converged them, and any other method is a single point on those. This sort of step missed our check against measurements. Against 3 measured activation energies of hydrides' and HCl's sticking on Si(001) and Ge(001), with zero-point terms added and the lowest of our mechanisms for each, r²SCAN+rVV10 was off by 0.33 eV on average (98% of their mean size), and too low in each. On the same structures the error was 0.26 eV (77%) in HSE06-D3(BJ), 0.21 eV (62%) in rev-vdW-DF2, 0.19 eV (57%) in RPBE. An apparent activation energy of sticking is only a rough measure of the saddle's energy from the gas. RPBE has no dispersion term, so can put a state that dispersion binds, as it does a large adsorbed molecule, far too high. The methods' agreement is therefore also counted without it."], "members": [{"member": "GaAs", "r²SCAN+rVV10": 1.5, "HSE06-D3(BJ)": 1.56, "rev-vdW-DF2": 1.31, "RPBE": 1.45}, {"member": "InAs", "r²SCAN+rVV10": 1.47, "HSE06-D3(BJ)": 1.53, "rev-vdW-DF2": 1.28, "RPBE": 1.45}], "agreement": {"margin": 0.03, "all methods but RPBE": {"on_each_member's_sign": {"agree": 2, "disagree": 0}, "on_each_pair's_order": {"agree": 0, "disagree": 0, "too_close_to_tell": 1}}, "all methods": {"on_each_member's_sign": {"agree": 2, "disagree": 0}, "on_each_pair's_order": {"agree": 0, "disagree": 0, "too_close_to_tell": 1}}, "HSE06-D3(BJ) against r²SCAN+rVV10": {"on_each_member's_sign": {"agree": 2, "disagree": 0}, "on_each_pair's_order": {"agree": 0, "disagree": 0, "too_close_to_tell": 1}, "mean_difference": 0.06, "mean_absolute_difference_as_percent_of_the_mean_size": 4.0, "mean_absolute_difference_in_changes_between_members_as_percent_of_their_mean_size": 0.0}, "rev-vdW-DF2 against r²SCAN+rVV10": {"on_each_member's_sign": {"agree": 2, "disagree": 0}, "on_each_pair's_order": {"agree": 0, "disagree": 0, "too_close_to_tell": 1}, "mean_difference": -0.19, "mean_absolute_difference_as_percent_of_the_mean_size": 12.8, "mean_absolute_difference_in_changes_between_members_as_percent_of_their_mean_size": 0.0}, "RPBE against r²SCAN+rVV10": {"on_each_member's_sign": {"agree": 2, "disagree": 0}, "on_each_pair's_order": {"agree": 0, "disagree": 0, "too_close_to_tell": 1}, "mean_difference": -0.035, "mean_absolute_difference_as_percent_of_the_mean_size": 2.4, "mean_absolute_difference_in_changes_between_members_as_percent_of_their_mean_size": 100.0}}}, {"quantity": "the saddle's energy from the gas, in eV", "methods_and_checks": ["Plane-wave PAW DFT on slabs in the DFT code, with no zero-point terms. A learned potential proposed the structures, r²SCAN+rVV10 converged them, and any other method is a single point on those. This sort of step missed our check against measurements. Against 3 measured activation energies of hydrides' and HCl's sticking on Si(001) and Ge(001), with zero-point terms added and the lowest of our mechanisms for each, r²SCAN+rVV10 was off by 0.33 eV on average (98% of their mean size), and too low in each. On the same structures the error was 0.26 eV (77%) in HSE06-D3(BJ), 0.21 eV (62%) in rev-vdW-DF2, 0.19 eV (57%) in RPBE. An apparent activation energy of sticking is only a rough measure of the saddle's energy from the gas. RPBE has no dispersion term, so can put a state that dispersion binds, as it does a large adsorbed molecule, far too high. The methods' agreement is therefore also counted without it."], "members": [{"member": "GaAs", "r²SCAN+rVV10": 1.24, "HSE06-D3(BJ)": 1.3, "rev-vdW-DF2": 1.1, "RPBE": 1.45}, {"member": "InAs", "r²SCAN+rVV10": 1.16, "HSE06-D3(BJ)": 1.24, "rev-vdW-DF2": 1.06, "RPBE": 1.45}], "agreement": {"margin": 0.03, "all methods but RPBE": {"on_each_member's_sign": {"agree": 2, "disagree": 0}, "on_each_pair's_order": {"agree": 1, "disagree": 0}}, "all methods": {"on_each_member's_sign": {"agree": 2, "disagree": 0}, "on_each_pair's_order": {"agree": 0, "disagree": 0, "too_close_to_tell": 1}}, "HSE06-D3(BJ) against r²SCAN+rVV10": {"on_each_member's_sign": {"agree": 2, "disagree": 0}, "on_each_pair's_order": {"agree": 1, "disagree": 0}, "mean_difference": 0.07, "mean_absolute_difference_as_percent_of_the_mean_size": 5.8, "mean_absolute_difference_in_changes_between_members_as_percent_of_their_mean_size": 25.0}, "rev-vdW-DF2 against r²SCAN+rVV10": {"on_each_member's_sign": {"agree": 2, "disagree": 0}, "on_each_pair's_order": {"agree": 1, "disagree": 0}, "mean_difference": -0.12, "mean_absolute_difference_as_percent_of_the_mean_size": 10.0, "mean_absolute_difference_in_changes_between_members_as_percent_of_their_mean_size": 50.0}, "RPBE against r²SCAN+rVV10": {"on_each_member's_sign": {"agree": 2, "disagree": 0}, "on_each_pair's_order": {"agree": 0, "disagree": 0, "too_close_to_tell": 1}, "mean_difference": 0.25, "mean_absolute_difference_as_percent_of_the_mean_size": 20.8, "mean_absolute_difference_in_changes_between_members_as_percent_of_their_mean_size": 100.0}}}, {"quantity": "the adsorption energy, in eV", "methods_and_checks": ["Plane-wave PAW DFT on slabs in the DFT code, with no zero-point terms. A learned potential proposed the structures, r²SCAN+rVV10 converged them, and any other method is a single point on those. This sort of step missed our check against measurements. Against 3 measured activation energies of hydrides' and HCl's sticking on Si(001) and Ge(001), with zero-point terms added and the lowest of our mechanisms for each, r²SCAN+rVV10 was off by 0.33 eV on average (98% of their mean size), and too low in each. On the same structures the error was 0.26 eV (77%) in HSE06-D3(BJ), 0.21 eV (62%) in rev-vdW-DF2, 0.19 eV (57%) in RPBE. An apparent activation energy of sticking is only a rough measure of the saddle's energy from the gas. RPBE has no dispersion term, so can put a state that dispersion binds, as it does a large adsorbed molecule, far too high. The methods' agreement is therefore also counted without it."], "members": [{"member": "GaAs", "r²SCAN+rVV10": -0.27, "HSE06-D3(BJ)": -0.26, "rev-vdW-DF2": -0.21, "RPBE": 0.11}, {"member": "InAs", "r²SCAN+rVV10": -0.31, "HSE06-D3(BJ)": -0.29, "rev-vdW-DF2": -0.22, "RPBE": 0.1}], "agreement": {"margin": 0.03, "all methods but RPBE": {"on_each_member's_sign": {"agree": 2, "disagree": 0}, "on_each_pair's_order": {"agree": 0, "disagree": 0, "too_close_to_tell": 1}}, "all methods": {"on_each_member's_sign": {"agree": 0, "disagree": 2}, "on_each_pair's_order": {"agree": 0, "disagree": 0, "too_close_to_tell": 1}}, "HSE06-D3(BJ) against r²SCAN+rVV10": {"on_each_member's_sign": {"agree": 2, "disagree": 0}, "on_each_pair's_order": {"agree": 0, "disagree": 0, "too_close_to_tell": 1}, "mean_difference": 0.015, "mean_absolute_difference_as_percent_of_the_mean_size": 5.2, "mean_absolute_difference_in_changes_between_members_as_percent_of_their_mean_size": 25.0}, "rev-vdW-DF2 against r²SCAN+rVV10": {"on_each_member's_sign": {"agree": 2, "disagree": 0}, "on_each_pair's_order": {"agree": 0, "disagree": 0, "too_close_to_tell": 1}, "mean_difference": 0.075, "mean_absolute_difference_as_percent_of_the_mean_size": 25.9, "mean_absolute_difference_in_changes_between_members_as_percent_of_their_mean_size": 75.0}, "RPBE against r²SCAN+rVV10": {"on_each_member's_sign": {"agree": 0, "disagree": 2}, "on_each_pair's_order": {"agree": 0, "disagree": 0, "too_close_to_tell": 1}, "mean_difference": 0.395, "mean_absolute_difference_as_percent_of_the_mean_size": 136.2, "mean_absolute_difference_in_changes_between_members_as_percent_of_their_mean_size": 75.0}}}, {"quantity": "the reaction energy, in eV", "methods_and_checks": ["Plane-wave PAW DFT on slabs in the DFT code, with no zero-point terms. A learned potential proposed the structures, r²SCAN+rVV10 converged them, and any other method is a single point on those. This sort of step missed our check against measurements. Against 3 measured activation energies of hydrides' and HCl's sticking on Si(001) and Ge(001), with zero-point terms added and the lowest of our mechanisms for each, r²SCAN+rVV10 was off by 0.33 eV on average (98% of their mean size), and too low in each. On the same structures the error was 0.26 eV (77%) in HSE06-D3(BJ), 0.21 eV (62%) in rev-vdW-DF2, 0.19 eV (57%) in RPBE. An apparent activation energy of sticking is only a rough measure of the saddle's energy from the gas. RPBE has no dispersion term, so can put a state that dispersion binds, as it does a large adsorbed molecule, far too high. The methods' agreement is therefore also counted without it."], "members": [{"member": "GaAs", "r²SCAN+rVV10": 0.35, "HSE06-D3(BJ)": 0.42, "rev-vdW-DF2": 0.4, "RPBE": 0.82}, {"member": "InAs", "r²SCAN+rVV10": 0.4, "HSE06-D3(BJ)": 0.47, "rev-vdW-DF2": 0.46, "RPBE": 0.82}], "agreement": {"margin": 0.03, "all methods but RPBE": {"on_each_member's_sign": {"agree": 2, "disagree": 0}, "on_each_pair's_order": {"agree": 1, "disagree": 0}}, "all methods": {"on_each_member's_sign": {"agree": 2, "disagree": 0}, "on_each_pair's_order": {"agree": 0, "disagree": 0, "too_close_to_tell": 1}}, "HSE06-D3(BJ) against r²SCAN+rVV10": {"on_each_member's_sign": {"agree": 2, "disagree": 0}, "on_each_pair's_order": {"agree": 1, "disagree": 0}, "mean_difference": 0.07, "mean_absolute_difference_as_percent_of_the_mean_size": 18.7, "mean_absolute_difference_in_changes_between_members_as_percent_of_their_mean_size": 0.0}, "rev-vdW-DF2 against r²SCAN+rVV10": {"on_each_member's_sign": {"agree": 2, "disagree": 0}, "on_each_pair's_order": {"agree": 1, "disagree": 0}, "mean_difference": 0.055, "mean_absolute_difference_as_percent_of_the_mean_size": 14.7, "mean_absolute_difference_in_changes_between_members_as_percent_of_their_mean_size": 20.0}, "RPBE against r²SCAN+rVV10": {"on_each_member's_sign": {"agree": 2, "disagree": 0}, "on_each_pair's_order": {"agree": 0, "disagree": 0, "too_close_to_tell": 1}, "mean_difference": 0.445, "mean_absolute_difference_as_percent_of_the_mean_size": 118.7, "mean_absolute_difference_in_changes_between_members_as_percent_of_their_mean_size": 100.0}}}]}